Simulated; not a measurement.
{"material": "amorphous P₀.₉Ti₀.₁O₂.₄₅ on Ge₇Sn", "family": "amorphous insulators on silicon, germanium and other cubic channels", "design": {"channel": "Ge7Sn", "host": "P", "guest": "Ti", "share": 0.1, "nitrogen": 0}, "what": "one periodic stack of amorphous P₀.₉Ti₀.₁O₂.₄₅ and Ge₇Sn(001), with two interfaces", "formula": "Sn12Ti4Ge76O114P36", "method": "A stack is periodic, with two abrupt interfaces on Ge₇Sn(001), and has no native oxide, interlayer, hydrogen or fixed charge. The insulator has just enough extra anions to take the electrons of the faces' cut bonds. The channel is an unstrained, ordered cell of eight atoms, and not a random alloy. The insulator was melted and quenched between the faces by the learned potential PET-MAD, with every mass set to 25 u, under restraints that keep the channel whole, its back bonds free of anions, the anions apart and the film unpolarised. Then r²SCAN relaxed it for up to about eight steps at one k-point, with the channel's inner planes held, and lined up the two sides by the potentials at their atoms. The insulator's edges are medians over 6 cells of the glass alone, which PET-MAD quenched and r²SCAN relaxed. They are from PBE0 with 1/ε∞ of exact exchange, in one snapshot of PET-MAD's zero-point and 300 K vibrations. The channel's edges are HSE06's at r²SCAN's lattice, with the valence edge raised as spin–orbit coupling raises r²SCAN's. The code is our DFT code, but for the channel's lattice and spin–orbit shift and the glass's ε∞, which are VASP's.", "check_against_measurements": {"summary": "This method failed its check, against internal photoemission from one group on 12 channels and photoemission from seven groups on silicon. Between channels, a change in the insulator's conduction edge over the channel's valence edge was 0.68 eV off (root mean square), where 0.5 was allowed and predicting no change gives 0.70. A change of insulator was 0.69 eV off for electrons, against 0.64, and 0.87 for holes, against 0.92. Without silica, both were about twice as far off as predicting no change. Against internal photoemission, the conduction edges of insulators other than silica lay 0.5 eV too low on silicon, on average, and 0.5 eV too high on germanium. Barriers for holes were 0.7 eV too high on average, and Al₂O₃'s and HfO₂'s on silicon 0.9 to 2.3 eV too high. Nine of the alloy channels weren't compared, SiGe among them. The channel's gap, which the barrier for electrons subtracts, is unchecked, as are the density, the permittivity and the bonds.", "properties": {}}, "caveats": ["The potential feels no long-range field, and it sets where the ions near the interface end up, and so the interface's dipole. Melting eight pairs again in r²SCAN moved their mean barriers by up to 0.7 eV, and the standard errors leave that out.", "A stack has a gap if r²SCAN gives it over 0.3 eV at its one k-point. The others are averaged in, and the mean is unsound if they are the majority.", "By our own rule, a cell is partly crystallised if its cations' strongest Bragg peak is over half a perfect crystal's. Glassy ones have 0.15 to 0.4 of it, and some lie between.", "The hybrid's gaps of these glasses can miss those of real films by about 2 eV either way. Silica's is 9.9 eV against a measured 8.9 (Afanas'ev and Stesmans, 2000)."], "caution": "Some of these results are doubtful; see the notes after them.", "this_stack": {"electron_barrier_ev": null, "hole_barrier_ev": null, "r2scan_gap_at_one_k_point_ev": 0.099}, "mean_of_all_stacks": {"electron_barrier_ev": null, "hole_barrier_ev": null, "percent_with_a_gap": 40.0}, "partly_crystallised": false, "strongest_bragg_peak_of_the_cations": 0.234, "mean_atom_of_the_channel_faces": {"bonds_to_insulator_anions": 2.312, "bonds_to_insulator_cations": 0.0, "bonds_along_the_face": 0.0, "share_with_under_four_bonds": 0.0}, "largest_force_left_ev_angstrom": 0.249, "quench_ps": 14.7, "structure_from_learned_potential": {"lattice_angstrom": [[11.592, 0.0, 0.0], [0.0, 11.592, 0.0], [0.0, 0.0, 36.604]], "sites_fractional": [["Ge", 0.0452, 0.9975, 0.3955], ["Ge", 0.2244, 0.2223, 0.3942], ["Ge", 0.998, 0.4746, 0.3945], ["Ge", 0.2388, 0.7531, 0.4093], ["Ge", 0.4114, 0.9489, 0.4261], ["Ge", 0.7867, 0.2871, 0.3952], ["Ge", 0.5213, 0.5254, 0.395], ["Ge", 0.6236, 0.7855, 0.408], ["Ge", 0.1197, 0.3596, 0.3521], ["Sn", 0.4199, 0.1096, 0.3721], ["Ge", 0.1424, 0.8674, 0.3517], ["Sn", 0.3592, 0.6322, 0.3574], ["Ge", 0.6378, 0.385, 0.357], ["Sn", 0.8776, 0.1108, 0.3607], ["Ge", 0.5899, 0.9087, 0.3526], ["Sn", 0.8653, 0.6553, 0.3701], ["Ge", 0.9943, 0.242, 0.315], ["Ge", 0.2637, 0.0078, 0.3189], ["Ge", 0.0011, 0.7492, 0.3181], ["Ge", 0.2411, 0.4918, 0.3165], ["Ge", 0.508, 0.2541, 0.3204], ["Ge", 0.7464, 0.9944, 0.3166], ["Ge", 0.4991, 0.7537, 0.3158], ["Ge", 0.7611, 0.5132, 0.3192], ["Ge", 0.125, 0.125, 0.2784], ["Ge", 0.375, 0.375, 0.2784], ["Ge", 0.125, 0.625, 0.2784], ["Ge", 0.375, 0.875, 0.2784], ["Ge", 0.625, 0.125, 0.2784], ["Ge", 0.875, 0.375, 0.2784], ["Ge", 0.625, 0.625, 0.2784], ["Ge", 0.875, 0.875, 0.2784], ["Ge", 0.0041, 0.9959, 0.2401], ["Ge", 0.2459, 0.2541, 0.2401], ["Ge", 0.0041, 0.4959, 0.2401], ["Ge", 0.2459, 0.7541, 0.2401], ["Ge", 0.5041, 0.9959, 0.2401], ["Ge", 0.7459, 0.2541, 0.2401], ["Ge", 0.5041, 0.4959, 0.2401], ["Ge", 0.7459, 0.7541, 0.2401], ["Ge", 0.125, 0.375, 0.1992], ["Sn", 0.375, 0.125, 0.1992], ["Ge", 0.125, 0.875, 0.1992], ["Sn", 0.375, 0.625, 0.1992], ["Ge", 0.625, 0.375, 0.1992], ["Sn", 0.875, 0.125, 0.1992], ["Ge", 0.625, 0.875, 0.1992], ["Sn", 0.875, 0.625, 0.1992], ["Ge", 0.0041, 0.2541, 0.1583], ["Ge", 0.2459, 0.9959, 0.1583], ["Ge", 0.0041, 0.7541, 0.1583], ["Ge", 0.2459, 0.4959, 0.1583], ["Ge", 0.5041, 0.2541, 0.1583], ["Ge", 0.7459, 0.9959, 0.1583], ["Ge", 0.5041, 0.7541, 0.1583], ["Ge", 0.7459, 0.4959, 0.1583], ["Ge", 0.125, 0.125, 0.1201], ["Ge", 0.375, 0.375, 0.1201], ["Ge", 0.125, 0.625, 0.1201], ["Ge", 0.375, 0.875, 0.1201], ["Ge", 0.625, 0.125, 0.1201], ["Ge", 0.875, 0.375, 0.1201], ["Ge", 0.625, 0.625, 0.1201], ["Ge", 0.875, 0.875, 0.1201], ["Ge", 0.9981, 0.9989, 0.0819], ["Ge", 0.2538, 0.2485, 0.0813], ["Ge", 0.0094, 0.4986, 0.0803], ["Ge", 0.245, 0.7534, 0.0832], ["Ge", 0.5045, 0.0003, 0.0803], ["Ge", 0.7477, 0.2524, 0.0815], ["Ge", 0.5016, 0.4998, 0.0832], ["Ge", 0.7537, 0.7522, 0.0789], ["Ge", 0.1378, 0.3763, 0.0426], ["Sn", 0.3709, 0.1176, 0.0359], ["Ge", 0.1, 0.8527, 0.0457], ["Sn", 0.3554, 0.6067, 0.0422], ["Ge", 0.6297, 0.3869, 0.044], ["Sn", 0.8579, 0.1142, 0.0362], ["Ge", 0.624, 0.8757, 0.0399], ["Sn", 0.9223, 0.6571, 0.0354], ["Ge", 0.0202, 0.2429, 0.0065], ["Ge", 0.2407, 0.9549, 0.0036], ["Ge", 0.9343, 0.7722, 0.9718], ["Ge", 0.2664, 0.4469, 0.991], ["Ge", 0.4978, 0.2804, 0.0015], ["Ge", 0.7549, 0.9616, 0.9851], ["Ge", 0.4641, 0.7706, 0.0072], ["Ge", 0.7542, 0.5244, 0.0062], ["O", 0.7872, 0.4469, 0.9627], ["O", 0.361, 0.8521, 0.6676], ["P", 0.7024, 0.3609, 0.8017], ["O", 0.5383, 0.6738, 0.7511], ["P", 0.4145, 0.58, 0.8341], ["O", 0.564, 0.2374, 0.9545], ["O", 0.4476, 0.4666, 0.7347], ["P", 0.3428, 0.7218, 0.6595], ["O", 0.9171, 0.0168, 0.6149], ["O", 0.6761, 0.1221, 0.6601], ["O", 0.6215, 0.1709, 0.8918], ["P", 0.638, 0.7216, 0.9525], ["O", 0.3785, 0.801, 0.5086], ["O", 0.1084, 0.4862, 0.4307], ["O", 0.7663, 0.2576, 0.9963], ["O", 0.9362, 0.75, 0.4706], ["O", 0.5446, 0.9506, 0.6522], ["Ti", 0.3715, 0.6093, 0.7456], ["O", 0.0436, 0.5561, 0.9865], ["O", 0.4197, 0.2797, 0.7721], ["P", 0.1669, 0.0035, 0.5404], ["O", 0.0969, 0.7557, 0.966], ["O", 0.1167, 0.8509, 0.493], ["O", 0.0308, 0.0897, 0.9257], ["O", 0.9029, 0.6974, 0.9279], ["P", 0.5627, 0.2563, 0.8626], ["O", 0.3591, 0.3352, 0.9092], ["O", 0.6227, 0.6307, 0.4095], ["O", 0.7948, 0.444, 0.811], ["P", 0.9135, 0.7733, 0.7737], ["O", 0.6505, 0.0259, 0.4229], ["O", 0.7076, 0.8031, 0.4514], ["P", 0.1161, 0.6517, 0.7765], ["O", 0.4707, 0.679, 0.5589], ["O", 0.0956, 0.6018, 0.9192], ["O", 0.4073, 0.3919, 0.9847], ["O", 0.7617, 0.6491, 0.8475], ["O", 0.0654, 0.7106, 0.5966], ["O", 0.8698, 0.0029, 0.5461], ["O", 0.3971, 0.8722, 0.5877], ["O", 0.2065, 0.9896, 0.9563], ["P", 0.8913, 0.9636, 0.6542], ["O", 0.0408, 0.5596, 0.7949], ["Ti", 0.1137, 0.8403, 0.8394], ["P", 0.8737, 0.6964, 0.5041], ["O", 0.723, 0.2323, 0.4368], ["O", 0.6433, 0.0958, 0.7411], ["P", 0.4344, 0.4376, 0.8963], ["P", 0.5601, 0.9244, 0.8158], ["O", 0.0898, 0.9653, 0.8229], ["P", 0.1604, 0.3935, 0.4575], ["O", 0.1131, 0.1066, 0.5255], ["O", 0.6187, 0.9355, 0.5007], ["O", 0.1006, 0.7357, 0.4318], ["P", 0.9971, 0.6744, 0.8982], ["O", 0.7573, 0.9254, 0.6519], ["O", 0.2674, 0.8645, 0.87], ["O", 0.2164, 0.7167, 0.6443], ["P", 0.4969, 0.7972, 0.7486], ["P", 0.0502, 0.8242, 0.46], ["O", 0.1505, 0.3437, 0.8851], ["O", 0.2708, 0.8887, 0.4284], ["O", 0.6727, 0.6353, 0.9826], ["O", 0.5531, 0.3753, 0.8852], ["O", 0.8361, 0.2693, 0.6417], ["O", 0.9621, 0.7092, 0.537], ["O", 0.4883, 0.8158, 0.4288], ["O", 0.8954, 0.3762, 0.4137], ["P", 0.66, 0.1792, 0.9332], ["O", 0.952, 0.7651, 0.8155], ["O", 0.9534, 0.3077, 0.9647], ["O", 0.8201, 0.5858, 0.498], ["O", 0.1263, 0.1169, 0.4115], ["O", 0.5906, 0.4164, 0.786], ["O", 0.5105, 0.7463, 0.9601], ["P", 0.7977, 0.1859, 0.668], ["O", 0.3109, 0.6578, 0.4469], ["O", 0.7438, 0.2691, 0.7732], ["Ti", 0.6367, 0.7074, 0.8647], ["O", 0.4836, 0.7978, 0.8855], ["O", 0.1309, 0.1595, 0.9852], ["O", 0.6698, 0.2873, 0.8368], ["P", 0.3597, 0.5501, 0.4629], ["P", 0.4958, 0.3623, 0.7551], ["P", 0.6584, 0.0077, 0.636], ["P", 0.1378, 0.1001, 0.946], ["O", 0.3663, 0.7833, 0.7524], ["O", 0.5423, 0.5978, 0.8403], ["O", 0.6401, 0.8353, 0.8337], ["P", 0.8222, 0.3195, 0.9649], ["O", 0.8663, 0.6076, 0.5924], ["O", 0.5899, 0.3104, 0.7273], ["O", 0.2393, 0.3113, 0.4347], ["O", 0.5206, 0.1989, 0.4148], ["O", 0.4551, 0.2187, 0.8472], ["O", 0.8372, 0.6602, 0.775], ["O", 0.5295, 0.8477, 0.7095], ["P", 0.3826, 0.817, 0.8608], ["O", 0.3571, 0.8658, 0.9923], ["O", 0.3476, 0.6875, 0.8471], ["O", 0.8814, 0.0803, 0.6772], ["O", 0.8648, 0.8773, 0.7583], ["O", 0.2665, 0.6921, 0.5785], ["O", 0.1763, 0.7298, 0.8037], ["O", 0.1741, 0.521, 0.6134], ["O", 0.4257, 0.5836, 0.5002], ["P", 0.6702, 0.8201, 0.4904], ["P", 0.9363, 0.9557, 0.5759], ["O", 0.3661, 0.6443, 0.6908], ["P", 0.4563, 0.7065, 0.5158], ["O", 0.3799, 0.5548, 0.7957], ["O", 0.3765, 0.4734, 0.8578], ["O", 0.4297, 0.8864, 0.8262], ["P", 0.1759, 0.6441, 0.608], ["O", 0.0311, 0.7293, 0.7526], ["O", 0.9678, 0.8762, 0.6681], ["O", 0.7792, 0.7979, 0.5143], ["Ti", 0.8885, 0.5981, 0.8195], ["O", 0.6549, 0.0208, 0.597], ["O", 0.2651, 0.469, 0.4776], ["O", 0.4212, 0.6883, 0.6256], ["O", 0.7098, 0.8328, 0.9554], ["O", 0.6951, 0.0608, 0.9462], ["P", 0.52, 0.0436, 0.4994], ["O", 0.427, 0.0036, 0.4723], ["O", 0.5564, 0.8872, 0.7734], ["O", 0.9015, 0.9214, 0.9733], ["O", 0.7696, 0.2615, 0.9286], ["O", 0.0849, 0.3462, 0.4851], ["O", 0.1948, 0.3747, 0.9524], ["O", 0.0689, 0.9415, 0.5721], ["O", 0.4091, 0.0373, 0.7014], ["O", 0.5861, 0.7197, 0.5028], ["O", 0.8924, 0.8269, 0.5885], ["P", 0.1211, 0.624, 0.9615], ["O", 0.4539, 0.5349, 0.9202], ["O", 0.5917, 0.1403, 0.4789], ["O", 0.9997, 0.9271, 0.4379], ["P", 0.3896, 0.7482, 0.5863], ["P", 0.9367, 0.7023, 0.5803], ["O", 0.4849, 0.0721, 0.536], ["P", 0.6819, 0.2133, 0.7374], ["O", 0.6591, 0.6731, 0.9146], ["P", 0.6214, 0.1445, 0.4358], ["O", 0.4483, 0.4857, 0.4398], ["O", 0.2487, 0.5911, 0.9669], ["O", 0.9617, 0.593, 0.8679], ["O", 0.2086, 0.6018, 0.7502], ["P", 0.4591, 0.9364, 0.685], ["O", 0.5902, 0.0442, 0.8207], ["O", 0.7776, 0.2385, 0.7078], ["P", 0.2216, 0.3127, 0.916], ["O", 0.2346, 0.1793, 0.926], ["O", 0.0422, 0.789, 0.8856]]}, "structure_after_r2scan": {"lattice_angstrom": [[11.592, 0.0, 0.0], [0.0, 11.592, 0.0], [0.0, 0.0, 36.604]], "sites_fractional": [["Ge", 0.0299, 0.0044, 0.3942], ["Ge", 0.2159, 0.2235, 0.3936], ["Ge", 0.9977, 0.4735, 0.396], ["Ge", 0.223, 0.7726, 0.398], ["Ge", 0.41, 0.9482, 0.4237], ["Ge", 0.7787, 0.2944, 0.396], ["Ge", 0.5221, 0.5242, 0.3948], ["Ge", 0.6247, 0.7857, 0.4058], ["Ge", 0.1175, 0.3635, 0.3515], ["Sn", 0.4121, 0.1086, 0.3704], ["Ge", 0.1248, 0.8788, 0.3494], ["Sn", 0.3585, 0.6307, 0.3596], ["Ge", 0.6344, 0.3881, 0.3562], ["Sn", 0.8648, 0.1174, 0.3616], ["Ge", 0.5933, 0.9044, 0.3507], ["Sn", 0.8634, 0.6514, 0.3686], ["Ge", 0.9919, 0.2419, 0.3158], ["Ge", 0.2601, 0.0072, 0.3185], ["Ge", 0.9953, 0.7483, 0.3172], ["Ge", 0.2423, 0.4937, 0.3164], ["Ge", 0.5076, 0.2531, 0.3201], ["Ge", 0.7459, 0.995, 0.3158], ["Ge", 0.497, 0.7512, 0.3162], ["Ge", 0.7593, 0.5128, 0.3188], ["Ge", 0.125, 0.125, 0.2784], ["Ge", 0.375, 0.375, 0.2784], ["Ge", 0.125, 0.625, 0.2784], ["Ge", 0.375, 0.875, 0.2784], ["Ge", 0.625, 0.125, 0.2784], ["Ge", 0.875, 0.375, 0.2784], ["Ge", 0.625, 0.625, 0.2784], ["Ge", 0.875, 0.875, 0.2784], ["Ge", 0.0041, 0.9959, 0.2401], ["Ge", 0.2459, 0.2541, 0.2401], ["Ge", 0.0041, 0.4959, 0.2401], ["Ge", 0.2459, 0.7541, 0.2401], ["Ge", 0.5041, 0.9959, 0.2401], ["Ge", 0.7459, 0.2541, 0.2401], ["Ge", 0.5041, 0.4959, 0.2401], ["Ge", 0.7459, 0.7541, 0.2401], ["Ge", 0.125, 0.375, 0.1992], ["Sn", 0.375, 0.125, 0.1992], ["Ge", 0.125, 0.875, 0.1992], ["Sn", 0.375, 0.625, 0.1992], ["Ge", 0.625, 0.375, 0.1992], ["Sn", 0.875, 0.125, 0.1992], ["Ge", 0.625, 0.875, 0.1992], ["Sn", 0.875, 0.625, 0.1992], ["Ge", 0.0041, 0.2541, 0.1583], ["Ge", 0.2459, 0.9959, 0.1583], ["Ge", 0.0041, 0.7541, 0.1583], ["Ge", 0.2459, 0.4959, 0.1583], ["Ge", 0.5041, 0.2541, 0.1583], ["Ge", 0.7459, 0.9959, 0.1583], ["Ge", 0.5041, 0.7541, 0.1583], ["Ge", 0.7459, 0.4959, 0.1583], ["Ge", 0.125, 0.125, 0.1201], ["Ge", 0.375, 0.375, 0.1201], ["Ge", 0.125, 0.625, 0.1201], ["Ge", 0.375, 0.875, 0.1201], ["Ge", 0.625, 0.125, 0.1201], ["Ge", 0.875, 0.375, 0.1201], ["Ge", 0.625, 0.625, 0.1201], ["Ge", 0.875, 0.875, 0.1201], ["Ge", 0.0059, 0.9917, 0.0826], ["Ge", 0.2486, 0.2523, 0.0816], ["Ge", 0.0039, 0.5038, 0.0801], ["Ge", 0.2449, 0.7519, 0.0822], ["Ge", 0.5029, 0.0022, 0.0801], ["Ge", 0.7444, 0.2535, 0.083], ["Ge", 0.5017, 0.4981, 0.0831], ["Ge", 0.7493, 0.7542, 0.0788], ["Ge", 0.1359, 0.3851, 0.0429], ["Sn", 0.3598, 0.115, 0.0363], ["Ge", 0.0937, 0.8409, 0.0438], ["Sn", 0.3668, 0.6134, 0.0405], ["Ge", 0.6239, 0.3773, 0.0439], ["Sn", 0.8728, 0.1231, 0.0423], ["Ge", 0.6241, 0.8808, 0.0389], ["Sn", 0.9089, 0.6569, 0.034], ["Ge", 0.0195, 0.2512, 0.0089], ["Ge", 0.2335, 0.9494, 0.0042], ["Ge", 0.8913, 0.7633, 0.9697], ["Ge", 0.2687, 0.4611, 0.9944], ["Ge", 0.4878, 0.2765, 0.0026], ["Ge", 0.7671, 0.9867, 0.9966], ["Ge", 0.4648, 0.7807, 0.0059], ["Ge", 0.7387, 0.5166, 0.0071], ["O", 0.7834, 0.4432, 0.9634], ["O", 0.3683, 0.821, 0.6656], ["P", 0.6833, 0.3301, 0.8019], ["O", 0.5273, 0.6216, 0.7438], ["P", 0.3958, 0.5524, 0.832], ["O", 0.5586, 0.2312, 0.9563], ["O", 0.4224, 0.4224, 0.7349], ["P", 0.3399, 0.6936, 0.6555], ["O", 0.914, 0.0424, 0.6064], ["O", 0.6572, 0.1044, 0.6574], ["O", 0.6234, 0.1529, 0.8958], ["P", 0.6286, 0.6943, 0.9536], ["O", 0.374, 0.7905, 0.5061], ["O", 0.1057, 0.4838, 0.4323], ["O", 0.7612, 0.2574, 0.9983], ["O", 0.9349, 0.744, 0.4673], ["O", 0.5601, 0.9103, 0.6508], ["Ti", 0.354, 0.5715, 0.7418], ["O", 0.0255, 0.5491, 0.9876], ["O", 0.3898, 0.2517, 0.7789], ["P", 0.1826, 0.9961, 0.5302], ["O", 0.0662, 0.7494, 0.9646], ["O", 0.1118, 0.8458, 0.4907], ["O", 0.0078, 0.0855, 0.9318], ["O", 0.8821, 0.6901, 0.9237], ["P", 0.5549, 0.2275, 0.8663], ["O", 0.3447, 0.3189, 0.9097], ["O", 0.6233, 0.6311, 0.4089], ["O", 0.7749, 0.4157, 0.8094], ["P", 0.8931, 0.742, 0.771], ["O", 0.6519, 0.0366, 0.422], ["O", 0.7068, 0.8109, 0.4492], ["P", 0.0992, 0.6258, 0.774], ["O", 0.4716, 0.6685, 0.5554], ["O", 0.0734, 0.5891, 0.9199], ["O", 0.4035, 0.3896, 0.9848], ["O", 0.7419, 0.6224, 0.846], ["O", 0.07, 0.7274, 0.5903], ["O", 0.8729, 0.0225, 0.5379], ["O", 0.3873, 0.8515, 0.5874], ["O", 0.1913, 0.9864, 0.9574], ["P", 0.8976, 0.9882, 0.6458], ["O", 0.0272, 0.5356, 0.7942], ["Ti", 0.0935, 0.8189, 0.8354], ["P", 0.8678, 0.6987, 0.5011], ["O", 0.7121, 0.2449, 0.4377], ["O", 0.6523, 0.0552, 0.7384], ["P", 0.4209, 0.4155, 0.8943], ["P", 0.5422, 0.8832, 0.8116], ["O", 0.0626, 0.9451, 0.8208], ["P", 0.1622, 0.3925, 0.4588], ["O", 0.1439, 0.0957, 0.5094], ["O", 0.6161, 0.9408, 0.4988], ["O", 0.1014, 0.7372, 0.4283], ["P", 0.9809, 0.66, 0.8971], ["O", 0.7719, 0.9284, 0.6451], ["O", 0.2504, 0.8429, 0.8624], ["O", 0.2147, 0.702, 0.6394], ["P", 0.4964, 0.7478, 0.7444], ["P", 0.0483, 0.821, 0.4569], ["O", 0.1351, 0.3516, 0.8898], ["O", 0.2689, 0.8919, 0.4243], ["O", 0.6269, 0.5927, 0.981], ["O", 0.5405, 0.3511, 0.8856], ["O", 0.7792, 0.2847, 0.6404], ["O", 0.9564, 0.7086, 0.534], ["O", 0.4895, 0.8182, 0.4264], ["O", 0.8928, 0.3766, 0.414], ["P", 0.6583, 0.1709, 0.9376], ["O", 0.933, 0.7405, 0.8127], ["O", 0.9492, 0.3046, 0.9665], ["O", 0.8083, 0.5907, 0.4958], ["O", 0.1161, 0.1197, 0.4099], ["O", 0.5692, 0.3817, 0.7862], ["O", 0.5125, 0.755, 0.9587], ["P", 0.7651, 0.1892, 0.665], ["O", 0.3227, 0.6432, 0.4405], ["O", 0.7227, 0.2366, 0.7733], ["Ti", 0.6178, 0.6846, 0.8648], ["O", 0.4596, 0.7718, 0.8827], ["O", 0.1218, 0.1547, 0.9887], ["O", 0.6561, 0.2583, 0.8376], ["P", 0.3672, 0.5412, 0.4595], ["P", 0.4682, 0.3232, 0.7584], ["P", 0.6555, 0.9906, 0.6325], ["P", 0.1195, 0.0962, 0.9494], ["O", 0.3653, 0.7461, 0.7475], ["O", 0.5219, 0.5828, 0.8368], ["O", 0.6278, 0.8188, 0.8363], ["P", 0.8179, 0.3166, 0.9669], ["O", 0.8643, 0.6385, 0.5948], ["O", 0.5545, 0.2575, 0.731], ["O", 0.2336, 0.3074, 0.4346], ["O", 0.5138, 0.2031, 0.4136], ["O", 0.4502, 0.1772, 0.8528], ["O", 0.819, 0.6287, 0.774], ["O", 0.536, 0.8055, 0.7069], ["P", 0.3614, 0.7825, 0.8566], ["O", 0.352, 0.8666, 0.99], ["O", 0.3203, 0.6502, 0.8484], ["O", 0.8706, 0.1015, 0.6691], ["O", 0.8434, 0.8434, 0.7542], ["O", 0.2659, 0.6667, 0.5742], ["O", 0.1599, 0.7109, 0.7989], ["O", 0.1357, 0.5192, 0.6071], ["O", 0.4376, 0.5768, 0.4962], ["P", 0.6685, 0.8262, 0.4881], ["P", 0.9413, 0.9787, 0.5677], ["O", 0.3521, 0.61, 0.6857], ["P", 0.4573, 0.7, 0.5122], ["O", 0.3607, 0.5327, 0.7933], ["O", 0.3691, 0.4389, 0.8538], ["O", 0.4158, 0.8288, 0.8191], ["P", 0.1643, 0.639, 0.6026], ["O", 0.0102, 0.6985, 0.7498], ["O", 0.987, 0.914, 0.6597], ["O", 0.7796, 0.8052, 0.5115], ["Ti", 0.8713, 0.5726, 0.8195], ["O", 0.6409, 0.0048, 0.5937], ["O", 0.2727, 0.4632, 0.4766], ["O", 0.418, 0.661, 0.6216], ["O", 0.7246, 0.7796, 0.9629], ["O", 0.6935, 0.0558, 0.9532], ["P", 0.513, 0.0451, 0.4975], ["O", 0.4226, 0.0017, 0.4702], ["O", 0.5624, 0.8229, 0.7721], ["O", 0.8882, 0.9153, 0.9771], ["O", 0.7657, 0.2541, 0.9312], ["O", 0.0903, 0.3492, 0.488], ["O", 0.1944, 0.3712, 0.9571], ["O", 0.0729, 0.9689, 0.5651], ["O", 0.4262, 0.0024, 0.6996], ["O", 0.5868, 0.7249, 0.5007], ["O", 0.8998, 0.8501, 0.5813], ["P", 0.098, 0.6209, 0.9622], ["O", 0.4386, 0.5216, 0.9144], ["O", 0.5815, 0.145, 0.478], ["O", 0.9954, 0.9258, 0.4364], ["P", 0.3863, 0.7278, 0.5831], ["P", 0.9374, 0.7221, 0.5771], ["O", 0.4752, 0.0706, 0.5341], ["P", 0.6641, 0.1787, 0.7376], ["O", 0.6418, 0.6541, 0.914], ["P", 0.6147, 0.1526, 0.435], ["O", 0.4565, 0.4687, 0.4382], ["O", 0.2274, 0.5957, 0.9669], ["O", 0.9463, 0.5767, 0.8667], ["O", 0.1904, 0.5752, 0.7471], ["P", 0.4706, 0.8992, 0.6829], ["O", 0.5486, 0.0074, 0.8102], ["O", 0.7464, 0.2271, 0.7064], ["P", 0.2059, 0.3119, 0.92], ["O", 0.2089, 0.1768, 0.9273], ["O", 0.0309, 0.7703, 0.8823]]}, "definitions": "The barrier for holes is the channel's valence edge less the insulator's, and that for electrons is the insulator's conduction edge less the channel's. By our own rule, the glass's valence edge passes over one filled level for every 20 anions, which in oxides usually puts it 0.2 to 0.7 eV under the highest, and with nitrogen can put it further. Its conduction edge passes over up to as many empty levels that are spread over fewer than ten atoms.", "notes_on_the_results": {"caveats": ["The channel has next to no gap in this calculation, and any that the real one has would lower the barrier for electrons."], "why_null": "Most of this design's stacks have no gap, so charge can cross their interfaces and pin the line-up. The mean barriers are left null, as are those of each stack with no gap."}, "run_times": ["r²SCAN and HSE06 on the channel's crystal in our DFT code (8 atoms): 55 s on 16 vCPUs (Intel Xeon).", "melt, quench and vibrations of the glass with PET-MAD, 6 runs (107 atoms): 1,112 to 1,223 s each on 4 vCPUs (Intel Xeon).", "r²SCAN relaxation of the glass in our DFT code, 6 runs (107 atoms): 499 to 1,211 s each on 16 vCPUs (AMD EPYC, Intel Xeon).", "levels of the glass in our DFT code, once with HSE06 and twice with dielectric-dependent PBE0, 6 runs (107 atoms): 245 to 419 s each on 16 vCPUs (AMD EPYC, Intel Xeon).", "melt and quench of the insulator on the channel with PET-MAD, 10 runs (242 atoms): 540 to 1,627 s each on 16 vCPUs (AMD EPYC, Intel Xeon).", "r²SCAN relaxation of the stack in our DFT code, 10 runs (242 atoms): 403 to 957 s each on 16 vCPUs (AMD EPYC, Intel Xeon)."]}